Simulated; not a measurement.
{"step": "AlH(N(CH3)3)* → Al(N(CH3)3)* + H*", "face": "RuAl(100)", "about": "Part of a network of reactions for the thermal atomic layer deposition of RuAl on itself. The slab was cut from the crystal at rev-vdW-DF2's lattice (a = 2.993 Å), and is 8.8 Å thick, with its lowest 57% of atoms held and Al outermost. In rev-vdW-DF2 it had the lowest surface energy of 8 endings of 5 low-index faces that aren't polar, each in its smallest cell, at chemical potentials midway between those of the film's equilibria with its two neighbouring solids. In rev-vdW-DF2's tests of this slab with Cl, CO and an adatom, a finer k-mesh than the energies' moved an energy of adsorption by up to 0.02 eV (0.9%), a wider cell (where the site was the same) by 0.02 eV (0.9%), and more held layers by 0.02 eV (1.2%), where the percentages are of those energies' mean size.", "method": "Plane-wave PAW DFT in our DFT code. rev-vdW-DF2 made the structures and vibrations, from starts that learned potentials proposed, and r²SCAN+rVV10, optB88-vdW and RPBE are single points on those structures. optB88-vdW is close kin to rev-vdW-DF2, so their agreement shows little, and RPBE has no dispersion, so it binds large fragments too weakly. A star marks what is adsorbed. Each fragment is alone in its cell on a clean face, where a film that grows is crowded and rough. Energies are electronic, with no zero-point energy unless they say so. The slab is Al48Ru36, with its lowest 48 atoms held, in a cell of 1.07 nm² by 27.5 Å, with a dipole correction. Its k-mesh is 2×2 shifted for structures and 3×3 for energies, which are extrapolated from a Gaussian smearing of 0.2 eV. Each energy had a search for lower electronic states. rev-vdW-DF2's also tested for a magnet, and the other methods have spin only where it found one. Wavenumbers are with the slab held still, so by the reduced mass the stretch of a bond to one of its atoms is too low, by up to about half where that atom is much the lighter. Reactants and products are each at their lowest found, and apart, from runs that aren't among those timed here. Atoms count as bonded within 1.22 times the sum of their covalent radii plus 0.1 Å, and hollows of different stacking aren't told apart.", "search": "The learned potential PET-MAD began 18 scans and 40 guesses with the bonds half made, and refined the lowest, which it also tried at 24 other places. Another learned potential climbed from 32 copies of the lowest tops. DFT tried 3 of the lowest paths, and a lower one may exist. Moves between sites and conformers are taken to be faster than the step. One calculator jumped between all these structures, which is the likely cause of any warning on its trajectory's energy.", "known_errors": ["Against 15 barriers of small molecules on Ru, Rh, Ir and NiAl, derived from measurements (three are those of functionals that match molecular beams, one of them RPBE), the mean absolute error was 0.41 eV (46% of the mean size) in rev-vdW-DF2, 0.50 (55%) in r²SCAN+rVV10, 0.35 (39%) in optB88-vdW and 0.16 (18%) in RPBE. On average rev-vdW-DF2 put the 7 from the gas 0.56 eV (77%) too low, the 5 splittings on the surface 0.29 eV (31%) too low and the 3 recombinations 0.28 eV (22%) too high. In rev-vdW-DF2, 29 differences between them of over 0.2 eV (0.87 on average) were 58% off, and 86% had the right sign. So rev-vdW-DF2 missed our pass mark (0.2 eV and 25%, with differences under 50% off and 85% right in sign). RPBE met it. Trends between faces are barely tested. No measured case had a halogen, a precursor or a large ligand, or was on Mo or a silicide.", "In all 26 whole reactions that were checked against tabulated enthalpies (of metal halides, carbonyls and RuO₄), all four methods put the way from the gaseous precursor to the film too far uphill, by a mean 1.6 to 1.9 eV a molecule (47% to 57% of the mean size). Their spread doesn't show this error, and how it's shared among the steps is unknown.", "A random 162 steps were searched again on PET-MAD alone, about three times as hard and from another seed. In rev-vdW-DF2 its top was over 0.1 eV lower (about 14% of a typical barrier) in 24, and that much higher in 11. Only 10 of the lower ones were converged saddles that lead to the products, and those were at most 0.5 eV lower.", "As a test of the program alone, VASP made r²SCAN+rVV10 single points on the same structures for 1099 steps of smaller fragments without spin. Its barriers differed from our DFT code's by a mean 0.004 eV (0.6% of their mean size), and by at most 0.03."], "outcome": "The top is a saddle that was converged on DFT's forces, with a negative curvature along its mode. DFT relaxations from its two sides gave the structures before and after it. Those could stop at 0.05 eV/Å, so either may be a shelf and no true minimum.", "top_above_the_reactants_eV": {"r²SCAN+rVV10": 1.18, "optB88-vdW": 0.9, "RPBE": 0.7}, "reaction_energy_eV": {"rev-vdW-DF2": 0.48, "r²SCAN+rVV10": 0.78, "optB88-vdW": 0.43, "RPBE": 0.17, "range": "0.61 eV, 131% of their mean size (0.35 eV without RPBE)", "signs": "agree"}, "rates": {"about": "By transition-state theory, at kT/h over the highest in free energy of the top and the two sides, with no tunnelling, diffusion or count of equivalent paths. Where two fragments meet, a constant is per site, and is to be multiplied by both coverages. The adsorbate's atoms vibrate harmonically on a rigid slab, with imaginary modes and those under 50 cm⁻¹ raised to that, which understates the entropy of what is loosely bound.", "°C": [200, 300, 400], "forward": {"rev-vdW-DF2_zero_point_change_to_the_top_eV": -0.09, "rev-vdW-DF2_prefactor_over_the_top_at_300_°C_per_s": "1.9e+13", "log10_rate_constant_per_s": {"rev-vdW-DF2": [4.4, 6.0, 7.1], "r²SCAN+rVV10": [1.6, 3.7, 5.2], "optB88-vdW": [4.5, 6.1, 7.2], "RPBE": [6.7, 7.9, 8.8], "range": [5.1, 4.2, 3.6], "range_without_RPBE": [2.9, 2.4, 2.0]}}, "backward": {"rev-vdW-DF2_zero_point_change_to_the_top_eV": -0.05, "rev-vdW-DF2_prefactor_over_the_top_at_300_°C_per_s": "6.0e+12", "log10_rate_constant_per_s": {"rev-vdW-DF2": [8.7, 9.4, 10.0], "r²SCAN+rVV10": [9.1, 9.8, 10.3], "optB88-vdW": [8.3, 9.1, 9.7], "RPBE": [7.6, 8.6, 9.2], "range": [1.5, 1.2, 1.1], "range_without_RPBE": [0.8, 0.7, 0.6]}}}, "in_rev-vdW-DF2": {"apart": {"AlH(N(CH3)3)*": "Al to 4 Al and 1 Ru; H to 1 Al", "Al(N(CH3)3)*": "Al to 4 Al", "H*": "H to 1 Al"}, "along_the_path": {"before": {"eV_against_the_top_on_the_structures_mesh": -0.9, "parting_Al1–H15_Å": 1.77, "bonded": "Al to 4 Al; H to 1 Al"}, "top": {"eV_against_the_top_on_the_structures_mesh": 0.0, "parting_Al1–H15_Å": 3.29, "bonded": "Al to 4 Al; H to 1 Al"}, "after": {"eV_against_the_top_on_the_structures_mesh": -0.55, "parting_Al1–H15_Å": 4.69, "bonded": "Al to 4 Al; H to 1 Al"}}, "at_the_top": {"bonds_to_the_slab_Å": {"Al1–Al(s)": [2.68, 2.69, 2.74, 2.83], "H15–Al(s)": [1.82]}, "own_bonds_Å": {"Al1–N6": 2.19, "C2–N6": 1.48, "N6–C7": 1.48, "N6–C11": 1.48}, "bader_charge_e": -0.94, "bader_charges_e": {"Al1": -0.07, "C2": 0.29, "N6": -1.12, "C7": 0.29, "C11": 0.29}, "work_function_eV": {"clean": 3.36, "with_it": 2.64}, "largest_move_of_a_slab_atom_Å": 0.24, "wavenumbers_cm-1": "386i 28 50 56 93 121 137 198 217 242 281 286 290 409 412 443 618 791 992 997 1036 1075 1076 1105 1198 1236 1238 1382 1385 1419 1423 1429 1430 1446 1450 1458 2901 2904 2912 2989 2990 2995 3023 3024 3028", "structure_Å": "Al1 0.00 0.00 1.90; C2 0.84 1.64 4.27; H3 1.74 1.01 4.22; H4 0.95 2.47 3.56; H5 0.73 2.03 5.30; N6 -0.34 0.83 3.89; C7 -1.55 1.68 3.90; H8 -1.75 2.04 4.93; H9 -2.41 1.08 3.55; H10 -1.41 2.53 3.22; C11 -0.50 -0.31 4.81; H12 -0.65 0.04 5.84; H13 0.39 -0.95 4.76; H14 -1.37 -0.91 4.49; H15 0.27 3.26 1.53; Al(s) -0.38 2.22 0.18; Al(s) 1.95 0.50 0.14; Al(s) -2.08 -0.37 0.16; Al(s) 0.31 -1.98 0.11"}}, "run_times": ["a search for a fragment's poses with the learned potential PET-MAD (99 atoms): 628 s on 16 vCPUs (AMD EPYC).", "a search for a step's saddles with the learned potential PET-MAD (99 atoms): 1,517 s on 16 vCPUs (AMD EPYC).", "rev-vdW-DF2 search for a saddle and its ends in our DFT code, with the learned potential PET-MAD choosing the steps, 2 runs (99 atoms): 218 to 926 s each on 16 vCPUs (AMD EPYC).", "rev-vdW-DF2 relaxation of a slab in our DFT code (84 atoms): 28 s on 16 vCPUs (AMD EPYC).", "rev-vdW-DF2 single point on a slab in our DFT code, with a search for lower electronic states, 3 runs (84 to 99 atoms): 16 to 313 s each on 16 vCPUs (AMD EPYC).", "r²SCAN+rVV10 single point on a slab in our DFT code, with a search for lower electronic states, 2 runs (84 to 99 atoms): 105 to 140 s each on 16 vCPUs (AMD EPYC).", "optB88-vdW single point on a slab in our DFT code, with a search for lower electronic states, 2 runs (84 to 99 atoms): 30 to 81 s each on 16 vCPUs (AMD EPYC).", "RPBE single point on a slab in our DFT code, with a search for lower electronic states, 2 runs (84 to 99 atoms): 25 to 60 s each on 16 vCPUs (AMD EPYC).", "searches for saddles and their ends with a learned potential, and not DFT (99 atoms): 21 s on one shared H100.", "rev-vdW-DF2 force constants of an adsorbate by finite differences in our DFT code, 3 runs (99 atoms): 571 to 696 s each on 16 vCPUs (AMD EPYC)."]}